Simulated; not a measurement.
{"formula": "In5GaF8", "space_group": "I-4", "property": "large polarons", "method": {"name": "r²SCAN, by Fröhlich's model and Feynman's solution of it, from the band masses, the Born charges and the vibrations at Γ", "program": "dft", "known_error": "In our tests on six simple semiconductors and halides, the electrons' coupling lay within 20% of the value that follows from measurements in five (listed by Devreese, arXiv:cond-mat/0004497) and was half of it in CuCl (whose measured phonon we took from memory), and holes, edges of d or f bands and compounds of Pb, Bi or Po weren't tested."}, "notes": ["Spin–orbit coupling is left out. Where an edge is made of the levels of In, other than s levels, it can change that carrier's mass severalfold, and the other values change with the mass.", "Masses are in electron masses, at the polar phonons' energy from each band edge, and α is the Fröhlich coupling. The model leaves out short-range forces, which can trap a carrier whatever its α.", "Here k is in the reciprocal vectors of the cell that is given.", "The remaining notes are on the crystal's structure and ground state.", "The gap of a halide in r²SCAN is typically 25 to 35% too narrow, by our tests."], "caution": "Some of these results are doubtful; see the notes after them.", "values": {"electron_frohlich_coupling": null, "electron_polaron_binding_meV": null, "electron_polaron_mass_m_e": null, "hole_frohlich_coupling": null, "hole_polaron_binding_meV": null, "hole_polaron_mass_m_e": null, "mean_longitudinal_polar_phonon_meV": null}, "structure": {"cell": {"a": 7.323, "c": 10.393}, "sites": [["In", "2a", 0, 0, 0], ["In", "8g", 0.0167, 0.2429, 0.6229], ["Ga", "2c", 0, 0.5, 0.25], ["F", "8g", 0.0144, 0.3103, 0.8444], ["F", "8g", 0.0713, 0.313, 0.1532]], "relaxed_in": "r²SCAN", "starting_structure": "a calculated one from the Alexandria database"}, "ground_state": {"method": "r²SCAN", "program": "dft", "energy_above_hull_meV_per_atom": 87, "magnetic_order": "none"}, "notes_on_the_results": {"notes": ["A vibration at Γ is imaginary, at 28i cm⁻¹, so the crystal would distort. That vibration's kinetic energy is 67% F and 29% In.", "ε∞ is 4.32. What follows is for the undistorted crystal, and leaves out any vibration that stays imaginary with the long wave's own field. By the others, 1/ε∞ − 1/ε₀, as a mean over directions, is 0.184. The longitudinal polar modes that screen most lie between 13 and 36 meV. Of all this, only ε∞ counts as a value.", "Electrons, at the zone-boundary point k = (0.5, 0, 0.5): the conductivity mass is 0.59, and α uses ⟨√m⟩² = 0.59. Summed over the polar modes, α is 3.18, and with a mean phonon of 29 meV the length √(ħ/2mω) is 15.0 Å. The polaron is bound by 96.1 meV, and its mass is 1.2. None of these numbers for the electrons counts as a value, since the crystal would distort.", "Holes, at a point near k = (0.69, 0.2, 0): the conductivity mass is 2.3, and α uses ⟨√m⟩² = 2.9. Summed over the polar modes, α is 7.02, and with a mean phonon of 29 meV the length √(ħ/2mω) is 6.8 Å. The polaron is bound by 236 meV, and its mass is 130. With the band's anisotropy, the coupling is taken to add to the polaron's mass as α = 8.85 would in a round band. By direction and band, the masses run from about 1.1 to 6.5 or more, so one mass stands for them only roughly. The polaron's binding and mass are unsure, since so strongly coupled a carrier may well trap itself and hop, which a large polaron's model doesn't describe. None of these numbers for the holes counts as a value, since the crystal would distort."]}, "run_times": {"this_property": ["r²SCAN DFPT Γ-point phonons, permittivity and Born charges with their ground state (14 atoms, 4×4×4 k-mesh, further k-points of its own for the field's response): 2.4 min on 16 vCPUs (AMD EPYC).", "r²SCAN single point with band energies, 2 runs (14 atoms, 4×4×4 k-mesh): 17 s (bands at 197 k-points) and 34 s (bands at 189 k-points) on 16 vCPUs.", "r²SCAN single point with band energies (14 atoms, 4×4×4 k-mesh, bands at 1 k-point): 6 s on 4 vCPUs (AMD EPYC).", "Together these used 53 vCPU-minutes."]}}